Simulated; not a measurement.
{"formula": "IrZn6", "space_group": "Cmmm", "property": "Bader charges", "method": {"name": "r²SCAN, with Bader's analysis of the density", "program": "our DFT code", "known_error": "In our tests on over 100 crystals, our DFT code's and VASP's mean charges of an element differed by 0.01 e in the median, and by about 0.3 e at most, in perchlorates, where our DFT code's match a calculation with all the electrons."}, "notes": ["Sites are numbered by element in the order of the structure's list, and are given only where an element's atoms differ by 0.05 e or more.", "A Bader charge is not an oxidation state: in a salt it's usually smaller, and in an alloy it also counts how the atoms share the space.", "Our own script averages the atoms' charges, and gives any maximum of the density on a bond between two like atoms of a non-metal or metalloid to those atoms.", "Electrons between the atoms, as in an electride, count as an atom's unless the density has a maximum there.", "The values leave out spin–orbit coupling."], "values": {"mean_charges_e": {"Ir": -1.2, "Zn": 0.2}, "charges_of_unlike_sites_e": {"Zn1": 0.27, "Zn2": 0.19, "Zn3": 0.14}, "mean_basin_volumes_Å3": {"Ir": 20.8, "Zn": 13.8}}, "structure": {"cell": {"a": 6.494, "b": 7.984, "c": 4.006}, "sites": [["Ir", "2a", 0, 0, 0], ["Zn", "4e", 0.25, 0.25, 0], ["Zn", "4h", 0.3014, 0, 0.5], ["Zn", "4j", 0, 0.2131, 0.5]], "relaxed_in": "r²SCAN", "starting_structure": "a calculated one, made by putting other elements into a structure from the Materials Project or the Crystallography Open Database and relaxing it with the learned potential PET-OMat"}, "ground_state": {"method": "r²SCAN", "program": "our DFT code", "energy_above_hull_meV_per_atom": 23, "magnetic_order": "none"}, "run_times": {"this_property": ["Our DFT code, r²SCAN single point with Bader charges (7 atoms, 900 k-points): 24 s on 4 vCPUs (AMD EPYC)."]}}